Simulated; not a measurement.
{"formula": "MgInGa2", "space_group": "Cmcm", "property": "orbital make-up of the electronic states", "method": {"name": "r²SCAN, with Löwdin's projections of the states", "program": "our DFT code", "known_error": "In our tests on 61 crystals, our DFT code and VASP agreed within 0.05 eV on a centre and 1 point on a share nine times in ten, but another choice of orbitals often changes a share by 10 to 60% of itself, and typically moves a centre by 0.1 eV, or by 0.3 for an early metal's d and 0.7 for a metal's p."}, "notes": ["Our DFT code projects the states on free atoms' orbitals, made orthogonal by Löwdin's method, and our own script averages over energy, so counts and shares are approximate.", "A shell's centre is the mean energy of the middle 80% of its filled states, over all its element's atoms, and its marks are the means around their 10% and 90% points. Its count includes its share of the bonds, so a formally empty shell has one too.", "Energies are from the Fermi level, and states are counted down to −17 eV. A shell may have gaps between its marks, so its centre is a mean and needn't be a level. Weight in a distant band can pull a mark far out, and the centre too.", "Densities of states are of both spins, and are converged to about 5%, except beside narrow peaks and in dips. Those at the Fermi level are averaged over about 0.1 eV, so beside a steep edge they take in its tail.", "The rest of the states lies in shells that aren't named, such as most elements' outer s, or in no orbital, as between the atoms. Most metals' empty p shells aren't projected on, so their neighbours' counts and shares take in part of that weight.", "These states are calculated without spin–orbit coupling, which would split In 5p."], "structure": {"cell": {"a": 4.15, "b": 12.204, "c": 6.641}, "sites": [["Mg", "4c", 0, 0.2333, 0.25], ["In", "4c", 0, 0.9445, 0.25], ["Ga", "8f", 0, 0.3958, 0.5523]], "relaxed_in": "r²SCAN", "starting_structure": "a calculated one from the Alexandria database"}, "values": {"filled_shells": {"In 5s": {"electrons_per_atom": 1.2, "centre_eV": -4.75, "lower_mark_eV": -9.2, "upper_mark_eV": -1.0}, "In 5p": {"electrons_per_atom": 1.8, "centre_eV": -4.08, "lower_mark_eV": -8.9, "upper_mark_eV": -0.7}, "Ga 4s": {"electrons_per_atom": 1.3, "centre_eV": -5.93, "lower_mark_eV": -9.6, "upper_mark_eV": -1.6}, "Ga 4p": {"electrons_per_atom": 2.4, "centre_eV": -3.23, "lower_mark_eV": -7.6, "upper_mark_eV": -0.6}}, "states_at_the_fermi_level_per_eV_per_atom": 0.36, "mean_states_per_eV_per_atom_in_ranges_from_the_fermi_level": {"−1.5 to 0 eV": 0.39, "−0.3 to 0 eV": 0.37, "0 to 0.3 eV": 0.34, "0 to 1.5 eV": 0.35}, "shares_at_the_fermi_level_percent": {"Ga 4p": 53, "In 5p": 16, "Ga 4s": 12, "In 5s": 10, "the rest": 9}, "states_at_the_fermi_level_per_eV_per_atom_of_its_element": {"In 5s": 0.15, "In 5p": 0.23, "Ga 4s": 0.084, "Ga 4p": 0.39}}, "ground_state": {"method": "r²SCAN", "program": "our DFT code", "energy_above_hull_meV_per_atom": 102, "magnetic_order": "none"}, "notes_on_the_results": {"notes": ["Within 1.5 eV of the Fermi level the density of states, per eV and atom and averaged over about 0.1 eV, is highest (0.44) at the upper end of that range. Within 1.5 eV of the Fermi level it is lowest (0.30) at +0.60 eV."]}, "run_times": {"this_property": ["Our DFT code, r²SCAN single point with density of states (8 atoms, 486 k-points, 2,890-point k-mesh for the density of states): 50 s on 16 vCPUs (Intel Xeon)."]}}